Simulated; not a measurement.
{"formula": "LaYSc2", "space_group": "Cmmm", "property": "plasma frequency and Fermi velocity", "method": {"name": "r²SCAN", "program": "The DFT code and BoltzTraP2 26.3.1", "known_error": "In our tests on 28 metals, its plasma frequencies missed the measured ones by 13% in the median and were mostly too high, most of all in the magnets Fe and FeSn, at 1.7 and 2.6 times the measured."}, "notes": ["BoltzTraP2 interpolated the bands from 735 irreducible k-points. The sums over the Fermi surface are at 300 K, without spin–orbit coupling. The plasma frequency is Drude's, unscreened. All electrons are taken to have one mean free path λ, which isn't calculated. Correlations that make electrons heavier are left out."], "values": {"plasma_frequency_eV": 3.21, "rms_fermi_velocity_1e5_m_per_s": 3.02, "resistivity_times_mean_free_path_1e-16_ohm_m2": 15.3, "lowest_plasma_frequency_eV": 2.96, "highest_plasma_frequency_eV": 3.45, "resistivity_times_mean_free_path_along_best_axis_1e-16_ohm_m2": 14.0, "resistivity_times_mean_free_path_along_worst_axis_1e-16_ohm_m2": 18.0}, "structure": {"cell": {"a": 7.221, "b": 8.99, "c": 3.63}, "sites": [["La", "2a", 0, 0, 0], ["Y", "2b", 0.5, 0, 0], ["Sc", "4f", 0.25, 0.25, 0.5]], "relaxed_in": "r²SCAN", "starting_structure": "a calculated one from the Alexandria database"}, "ground_state": {"method": "r²SCAN", "program": "dft", "energy_above_hull_meV_per_atom": 90, "magnetic_order": "none"}, "notes_on_the_results": {"notes": ["The plasma frequency is 3.45 eV along c, 3.21 along b and 2.96 along a, with a root mean square of 3.21. On their own k-mesh, these sums have 1.28 states per eV and atom at the Fermi level.", "The resistivity times λ is 14.0 × 10⁻¹⁶ Ω m² along c, 14.4 along b and 18.0 along a, with a harmonic mean of 15.3."]}, "run_times": {"this_property": ["r²SCAN single point with band energies, 4 runs (4 atoms, 384 k-points): from 11 s (bands at 112 k-points) to 22 s (bands at 320 k-points) on 4 vCPUs (Intel Xeon), summing to 64 s.", "r²SCAN single point with band energies (4 atoms, 384 k-points, bands at 735 k-points): 7 s on 16 vCPUs (AMD EPYC).", "BoltzTraP2, band interpolation and Boltzmann transport, 3 runs (4 atoms, 6 bands): from 3 s (112 irreducible k-points) to 6 s (735 irreducible k-points) on 4 vCPUs (AMD EPYC), summing to 12 s.", "Together these used 6.9 vCPU-minutes."]}}